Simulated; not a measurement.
{"what": "the N 1s and Si 2p XPS lines at a defect", "defect": "a dangling bond on N, backed by two Si", "place": "3.3 Å into the amorphous Si₃N₄ from interface 1, the Ga face, (0001), of GaN under Si₃N₄", "stack": "Si₃N₄ on the polar faces of GaN", "series": ["XPS lines: the dangling bonds of one stack, in a stack of Si₃N₄ on the polar faces of GaN", "XPS lines: the dangling bond left at site 170 in a stack of Si₃N₄ on the polar faces of Al₀.₂₅Ga₀.₇₅N, and in stacks of the same bonding, by the channel's share of Al"], "model": "The clean cell has 292 atoms and is 11.5 × 11.5 Å in the plane. It repeats 12 Å of GaN and 11 Å of amorphous Si₃N₄, with no vacuum. In the plane the GaN has r²SCAN's lattice constant (a = 3.184 Å). The film is one small network of about 3.0 g/cm³, which stands in for the glass. 10% of its atoms are H, which its band edges and permittivity leave out. Interface 1 has 13 Ga–N bonds to the film. Interface 2 has seven N–Si bonds to the film, with three threefold N atoms left unbonded to it. Both faces' bonding was chosen by counting electrons, to fill every bond and to offset the crystal's polarisation. In r²SCAN the highest filled level, which lies mostly on N in the film, is 0.4 eV over the channel's valence edge. The cell has one twofold N atom, five fourfold N atoms and one fivefold Si atom. The cell is one of 48 networks that were annealed by switching bonds under a model of springs, with 21 H atoms on chosen sorts of site. The learned potential PET-MAD relaxed the lowest, and r²SCAN chose among eight for a low energy, a clean gap, a small field in the channel and a usual density. The cell was aged until 47 anneals and pushes with PET-MAD proposed nothing that r²SCAN put 0.01 eV lower. r²SCAN then relaxed its atoms and its period. A real interface has many local structures, and this is only one.", "method": "XPS binding energies by ΔSCF in VASP 6.6.1, with plane waves to 420 eV and PAW potentials, in the screened hybrid HSE06, the meta-GGA r²SCAN and the GGA PBEsol, each self-consistent. A binding energy is the total energy with one core electron taken from one atom, less the ground state's, with the atoms held. The valence electrons relax about the hole. The hole is spherical and has no spin, and the other core electrons are frozen, so there are no multiplets, spin–orbit splittings, satellites or widths. The structures were relaxed beforehand in our DFT code's HSE06. The runs have the one k-point (¼, ¼, ¼). The electron leaves the cell, and the hole's periodic images are removed by this study's own solution of Komsa and Pasquarello's model, with the layers' calculated optical permittivities. That leaves a lone hole at its nearest interface, with the thick layer on each side going on for ever, and with any layer of under 8.5 Å between them as it is. No layer has free carriers. The defect has the lowest form that a search found near its site, from starts that were built by rule or proposed by learned potentials. It's named as it was built, and its bonds show what it became. Only a few of the added and near atoms have a hole. Most near ones were picked for a bond to an added atom or for the largest change of their potential in our DFT code, so they aren't typical. Each charge has the spin that a search for lower electronic states found in our DFT code, and keeps it with the hole. Of the charges that stayed at the defect, those given are up to three that HSE06 has lowest as the Fermi level crosses the gap of GaN, with the one at its top, and the neutral one of a bare O vacancy. None under −4 was tried, and those over +4 only for some impurities and added protons. The defect's own images are removed by that model too, with static permittivities, and its cell is lined up with the clean stack at the far atoms. The PAW files are Ga_d, H, N and Si_GW. VASP's warning from BRMIX comes once, as a charged cell's run starts from neutral atoms' densities, and is harmless there. Where mixing didn't settle, a run went on by direct minimisation, and any error from FEXCP is that first try's.", "known_errors": "Against measurements, this study's HSE06 values (r²SCAN's at metals) were off on average by 0.32 eV (28.4%) in 55 shifts of atoms at interfaces or defects (with the right sign in 50 of the 51 of 0.3 eV or more), 0.33 eV (12.1%) in 16 shifts between layers (with the right sign in 16 of the 16 of 0.3 eV or more) and 0.42 eV (42% of a typical shift of 1 eV) in 38 lines counted from another element's or from a metal's Fermi level. Our marks are 25% with nine right signs in ten for each of the first two groups, and 0.5 eV for the third. By those, the first misses. Without GeO₂'s values, whose miss led us to change Ge's PAW file, the first group was 0.29 eV (26.6%) off, and the first misses. 49 more measured values have no calculated one. A measured peak's assignment to a bonding is itself often inferred, and some were measured on another shell, as Ga's and Ge's 3d. Of the shifts in the first two groups, Si's 36 were 0.20 eV (10.8%) off. As a test of the frozen core, HSE06's shifts between gas molecules were set against all-electron ΔSCF in PySCF: N 1s was, on average over 5 shifts, 0.07 eV (2%) off; Si 2p was, on average over 5 shifts, 0.26 eV (12%) too large. In r²SCAN, a cell of twice the area moved six shifts in three clean stacks by up to 0.04 eV (4% of a shift of 1 eV), and a 4 × 4 mesh of k-points by up to 0.01. A shift between two layers includes this model's interface dipole. Its error can only be judged from the band offsets, which have the functional's own error too. In our DFT code's HSE06 its barrier for holes from amorphous Si₃N₄ into GaN, at its (0001) face, is 0.10 eV (23%) over the median of 4 laboratories' measurements, which span 1.6 eV. In our DFT code's HSE06 its barrier for holes from GaN into amorphous Si₃N₄, at its (000-1) face, is 0.51 eV (11% of the latter layer's calculated gap) under the median of 2 laboratories' measurements. Over this study's defects the size checks average 0.02, 0.03 and 0.07 eV at charges 0, ±1 and ±2 (about 9, 3 and 6% of the initial-state changes), though far-reaching forms have none. At ±3 and ±4, where few have one, the correction for the defect's images averages 0.4 eV (25%). No higher charge has one, so those are the least sure. ", "notes": ["With the defect in charge −1, the defect has rebonded, and left the site at which it was built.", "An unpaired electron splits the lines of the atoms that it lies on, and the values are of the mean.", "No value is given where it wasn't run, as r²SCAN's hole had drawn electrons into an empty level. That is so in HSE06 for N169 in charge 0.", "No value is given where the hole pulls an empty level under the filled ones, and draws electrons into it, which sudden photoemission need not do. That is so in r²SCAN and PBEsol for N169 in charge 0 and N264 in charge 0, and in PBEsol for Si231 in charge 0."], "conventions": "A shift is positive where the binding energy is higher, and counts from a layer's mean line in the clean stack: N 1s from that of the GaN and Si 2p from that of the amorphous Si₃N₄. A mean line is that of the layer's regular inner atoms, with their mean initial state and the mean screening of up to three of them. A shift's initial-state part is that of the core's Kohn–Sham level in the ground state, and its final-state part is the rest, which comes from how the hole is screened. Each binding energy is calculated as a difference from the same line in a gas, and put on an absolute scale by the measured N 1s at 405.56 eV in NH₃ (as given in Huang, J. Chem. Theory Comput., 20, 7990, 2024) and Si 2p at 107.3 eV in SiH₄ (as given in Ozaki, arXiv:1607.05544, 2016). A shift uses no measured value. The valence edge of GaN is its bulk's, at the layer's middle in the clean stack, in each functional's own bands, and a crystal's includes spin–orbit coupling. Its distance from this cell's last filled level is our DFT code's, with r²SCAN's for PBEsol. A measurement from the Fermi level is higher by that level's height over the edge. An IAO charge is an atom's charge in our DFT code's intrinsic atomic orbitals, in HSE06, without the hole. Atoms keep their numbers in the clean stack. A depth counts from the plane that divides two layers, which an interface's own atoms can lie on either side of. Interface 1 is the Ga face, (0001), of GaN under Si₃N₄. Interface 2 is the N face, (000-1), of GaN under Si₃N₄. Added atoms follow the last. A change is an atom's binding energy with the defect, less its own in the clean stack. Places in Å count from the defect's centre, with z across the layers. A size check is what a cell of twice the area, relaxed again, would add to a line's initial-state part, going by the potential at that atom in our DFT code's HSE06. The values don't include it.", "mean_lines_of_the_clean_stack": [{"line": "N 1s", "layer": "GaN", "inner_atoms": 45, "of_which_a_hole_counts_in_the_mean": 1, "shift_eV": "the zero", "N 1s binding energy from the valence edge of GaN, eV": {"HSE06": 395.25, "r²SCAN": 395.7, "PBEsol": 396.15}, "standard_deviation_of_their_initial_state_shifts_in_PBEsol_eV": 0.08, "slope_of_the_layer's_initial_state_shifts_along_z_in_PBEsol_eV_per_nm": -0.04, "part of the line that is screening by the other layers, in the continuum model, eV": 0.02}, {"line": "Si 2p", "layer": "amorphous Si₃N₄", "inner_atoms": 28, "of_which_a_hole_counts_in_the_mean": 3, "shift_eV": "the zero", "Si 2p binding energy from the valence edge of GaN, eV": {"HSE06": 100.07, "r²SCAN": 100.55, "PBEsol": 100.65}, "standard_deviation_of_their_initial_state_shifts_in_PBEsol_eV": 0.45, "slope_of_the_layer's_initial_state_shifts_along_z_in_PBEsol_eV_per_nm": 0.22, "part of the line that is screening by the other layers, in the continuum model, eV": -0.03}, {"line": "N 1s", "layer": "amorphous Si₃N₄", "inner_atoms": 38, "of_which_a_hole_counts_in_the_mean": 3, "shift_eV": {"HSE06": 0.13, "r²SCAN": 0.16, "PBEsol": 0.1}, "N 1s binding energy from the valence edge of GaN, eV": {"HSE06": 395.39, "r²SCAN": 395.87, "PBEsol": 396.26}, "standard_deviation_of_their_initial_state_shifts_in_PBEsol_eV": 0.32, "slope_of_the_layer's_initial_state_shifts_along_z_in_PBEsol_eV_per_nm": 0.22, "part of the line that is screening by the other layers, in the continuum model, eV": -0.03}], "the_same_atoms_in_the_clean_stack": [{"atom": "N169", "place": "3.3 Å into the amorphous Si₃N₄ from interface 1", "bonds_angstrom": {"H170": 1.01, "Si208": 1.685, "Si199": 1.707}, "bond_angles_degrees": [110, 112, 119], "iao_charge": -1.04, "N 1s shift, eV": {"HSE06": 0.27, "r²SCAN": 0.34, "PBEsol": 0.18}, "parts_of_PBEsol's_shift_eV": {"initial_state": -1.01, "final_state": 1.19}}, {"atom": "Si231", "place": "2.2 Å into the amorphous Si₃N₄ from interface 1", "bonds_angstrom": {"N266": 1.699, "N278": 1.715, "N280": 1.743, "N155": 1.893}, "iao_charge": 1.49, "Si 2p shift, eV": {"HSE06": 0.18, "r²SCAN": 0.16, "PBEsol": 0.15}, "parts_of_PBEsol's_shift_eV": {"initial_state": 0.17, "final_state": -0.02}}, {"atom": "N264", "place": "5.1 Å into the amorphous Si₃N₄ from interface 1", "bonds_angstrom": {"Si199": 1.688, "Si210": 1.783, "Si206": 1.84}, "bond_angles_degrees": [107, 117, 129], "iao_charge": -1.09, "N 1s shift, eV": {"HSE06": 0.12, "r²SCAN": 0.16, "PBEsol": 0.07}, "parts_of_PBEsol's_shift_eV": {"initial_state": -0.65, "final_state": 0.72}}], "with_the_defect": [{"charge": "+1", "net_spin_moment_mu_B": 0, "Fermi levels at which our DFT code's HSE06 has it lowest of the charges that stayed at the defect, in eV over the valence edge of GaN where that layer comes nearest, in a gap of 3.21 eV": [0.0, 0.14], "place": "3.6 Å into the amorphous Si₃N₄ from interface 1", "new_bonds_angstrom": {"N169–N264": 1.61}, "atoms_with_a_hole": [{"atom": "N169", "which": "0.0 Å from the defect's centre", "place": "3.6 Å into the amorphous Si₃N₄ from interface 1", "bonds_angstrom": {"N264": 1.606, "Si199": 1.686, "Si208": 1.777}, "bond_angles_degrees": [64, 100, 142], "iao_charge": -0.79, "N 1s shift, eV": {"HSE06": 1.58, "r²SCAN": 1.47, "PBEsol": 1.28}, "parts_of_PBEsol's_shift_eV": {"initial_state": 0.95, "final_state": 0.33}, "change_eV": {"HSE06": 1.31, "r²SCAN": 1.12, "PBEsol": 1.09}, "parts_of_PBEsol's_change_eV": {"initial_state": 1.96, "final_state": -0.87}, "size_check_eV": 0.03}, {"atom": "Si231", "which": "3.1 Å from the defect's centre", "place": "2.3 Å into the amorphous Si₃N₄ from interface 1", "bonds_angstrom": {"N266": 1.699, "N278": 1.7, "N280": 1.75, "N155": 1.869}, "iao_charge": 1.48, "Si 2p shift, eV": {"HSE06": 0.58, "r²SCAN": 0.54, "PBEsol": 0.5}, "parts_of_PBEsol's_shift_eV": {"initial_state": 0.54, "final_state": -0.04}, "change_eV": {"HSE06": 0.4, "r²SCAN": 0.38, "PBEsol": 0.35}, "parts_of_PBEsol's_change_eV": {"initial_state": 0.37, "final_state": -0.02}, "size_check_eV": 0.04}, {"atom": "N264", "which": "1.6 Å from the defect's centre", "place": "4.7 Å into the amorphous Si₃N₄ from interface 1", "bonds_angstrom": {"N169": 1.606, "Si199": 1.737, "Si210": 1.98, "Si206": 1.994}, "iao_charge": -0.65, "N 1s shift, eV": {"HSE06": 2.98, "r²SCAN": 2.85, "PBEsol": 2.64}, "parts_of_PBEsol's_shift_eV": {"initial_state": 2.49, "final_state": 0.15}, "change_eV": {"HSE06": 2.85, "r²SCAN": 2.69, "PBEsol": 2.57}, "parts_of_PBEsol's_change_eV": {"initial_state": 3.14, "final_state": -0.57}, "size_check_eV": 0.03}], "near_atoms_angstrom": {"N169": [0.0, 0.0, 0.0], "N264": [1.1, 0.08, 1.17], "Si199": [1.24, -1.14, -0.06], "Si208": [-0.21, 0.3, -1.74], "N266": [-0.5, -1.33, -2.3], "N280": [0.61, -2.68, -0.14], "N151": [1.37, 0.89, -2.37], "H152": [2.08, 0.25, -2.01], "N287": [-0.16, 2.11, 2.03], "Si210": [0.35, -0.47, 2.91], "N243": [-1.34, 1.42, -2.26], "N185": [2.64, -1.1, -0.97], "N275": [1.58, 2.59, -0.06], "Si206": [2.44, 1.55, 1.0], "Si231": [-0.69, -2.69, -1.31], "H180": [-0.69, -2.33, 2.33], "Si225": [0.26, 3.27, 0.87]}, "PBEsol's initial-state changes of the near atoms' lines, with no hole, eV": {"N169 1s": 1.96, "N264 1s": 3.14, "Si199 2p": 0.82, "Si208 2p": 1.01, "N266 1s": 0.68, "N280 1s": 0.61, "N151 1s": 0.48, "N287 1s": 0.16, "Si210 2p": 0.77, "N243 1s": 0.45, "N185 1s": 0.68, "N275 1s": 0.33, "Si206 2p": 0.56, "Si231 2p": 0.37, "Si225 2p": 0.21}}, {"charge": "0", "net_spin_moment_mu_B": 1, "hirshfeld_spins_in_dft's_HSE06": {"N169": 0.69}, "Fermi levels at which our DFT code's HSE06 has it lowest of the charges that stayed at the defect, in eV over the valence edge of GaN where that layer comes nearest, in a gap of 3.21 eV": [0.15, 0.69], "place": "3.3 Å into the amorphous Si₃N₄ from interface 1", "atoms_with_a_hole": [{"atom": "N169", "which": "0.0 Å from the defect's centre", "place": "3.3 Å into the amorphous Si₃N₄ from interface 1", "bonds_angstrom": {"Si208": 1.7, "Si199": 1.711}, "bond_angles_degrees": [109], "iao_charge": -0.8, "size_check_eV": 0.0}, {"atom": "Si231", "which": "2.8 Å from the defect's centre", "place": "2.2 Å into the amorphous Si₃N₄ from interface 1", "bonds_angstrom": {"N266": 1.702, "N278": 1.713, "N280": 1.742, "N155": 1.885}, "iao_charge": 1.48, "Si 2p shift, eV": {"HSE06": 0.21, "r²SCAN": 0.16}, "change_eV": {"HSE06": 0.03, "r²SCAN": -0.01}, "size_check_eV": 0.0}, {"atom": "N264", "which": "2.6 Å from the defect's centre", "place": "5.1 Å into the amorphous Si₃N₄ from interface 1", "bonds_angstrom": {"Si199": 1.685, "Si210": 1.791, "Si206": 1.828}, "bond_angles_degrees": [108, 117, 129], "iao_charge": -1.08, "N 1s shift, eV": {"HSE06": 0.07}, "change_eV": {"HSE06": -0.05}, "size_check_eV": 0.0}], "near_atoms_angstrom": {"N169": [0.0, 0.0, 0.0], "Si208": [-0.02, 0.32, -1.67], "Si199": [1.44, -0.83, 0.41], "N266": [-0.27, -1.31, -2.17], "N280": [0.91, -2.45, 0.16], "N264": [1.87, -0.05, 1.84], "Si231": [-0.35, -2.57, -1.03], "N243": [-1.1, 1.51, -2.12], "N151": [1.62, 0.93, -2.16], "H152": [2.28, 0.26, -1.74], "N185": [2.86, -0.89, -0.6], "N275": [1.87, 2.49, 0.26], "N287": [0.21, 2.15, 2.35], "H158": [-2.64, -0.89, -1.66], "Si210": [0.85, -0.38, 3.28], "Si206": [2.77, 1.47, 1.4], "H186": [2.76, -1.63, -1.3]}, "PBEsol's initial-state changes of the near atoms' lines, with no hole, eV": {"N169 1s": 0.31, "Si208 2p": -0.1, "Si199 2p": -0.18, "N266 1s": 0.15, "N280 1s": -0.01, "N264 1s": 0.13, "Si231 2p": -0.01, "N243 1s": -0.06, "N151 1s": -0.01, "N185 1s": -0.06, "N275 1s": 0.02, "N287 1s": -0.24, "Si210 2p": 0.03, "Si206 2p": 0.0}}, {"charge": "−1", "net_spin_moment_mu_B": 0, "Fermi levels at which our DFT code's HSE06 has it lowest of the charges that stayed at the defect, in eV over the valence edge of GaN where that layer comes nearest, in a gap of 3.21 eV": [0.7, 3.21], "place": "3.2 Å into the amorphous Si₃N₄ from interface 1", "new_bonds_angstrom": {"N169–Si231": 1.8}, "broken_bonds_angstrom": {"N155–Si231": 3.1}, "atoms_with_a_hole": [{"atom": "N169", "which": "0.0 Å from the defect's centre", "place": "3.2 Å into the amorphous Si₃N₄ from interface 1", "bonds_angstrom": {"Si208": 1.709, "Si199": 1.716, "Si231": 1.805}, "bond_angles_degrees": [89, 89, 111], "iao_charge": -1.14, "N 1s shift, eV": {"HSE06": -0.7, "r²SCAN": -0.65, "PBEsol": -0.7}, "parts_of_PBEsol's_shift_eV": {"initial_state": -1.56, "final_state": 0.86}, "change_eV": {"HSE06": -0.97, "r²SCAN": -0.99, "PBEsol": -0.88}, "parts_of_PBEsol's_change_eV": {"initial_state": -0.55, "final_state": -0.33}, "size_check_eV": 0.01}, {"atom": "Si231", "which": "1.8 Å from the defect's centre", "place": "2.6 Å into the amorphous Si₃N₄ from interface 1", "bonds_angstrom": {"N278": 1.696, "N266": 1.718, "N280": 1.754, "N169": 1.805}, "iao_charge": 1.47, "Si 2p shift, eV": {"HSE06": -0.65, "r²SCAN": -0.64, "PBEsol": -0.62}, "parts_of_PBEsol's_shift_eV": {"initial_state": -0.59, "final_state": -0.03}, "change_eV": {"HSE06": -0.83, "r²SCAN": -0.8, "PBEsol": -0.77}, "parts_of_PBEsol's_change_eV": {"initial_state": -0.77, "final_state": 0.0}, "size_check_eV": -0.01}, {"atom": "N264", "which": "2.8 Å from the defect's centre", "place": "5.1 Å into the amorphous Si₃N₄ from interface 1", "bonds_angstrom": {"Si199": 1.678, "Si210": 1.783, "Si206": 1.815}, "bond_angles_degrees": [108, 115, 130], "iao_charge": -1.1, "N 1s shift, eV": {"HSE06": -0.18, "r²SCAN": -0.13, "PBEsol": -0.21}, "parts_of_PBEsol's_shift_eV": {"initial_state": -0.96, "final_state": 0.75}, "change_eV": {"HSE06": -0.3, "r²SCAN": -0.29, "PBEsol": -0.28}, "parts_of_PBEsol's_change_eV": {"initial_state": -0.32, "final_state": 0.04}, "size_check_eV": -0.01}], "near_atoms_angstrom": {"N169": [0.0, 0.0, 0.0], "Si208": [0.06, 0.55, -1.62], "Si199": [1.54, -0.57, 0.49], "Si231": [-0.38, -1.66, -0.6], "N266": [-0.25, -1.04, -2.2], "N280": [1.03, -2.2, 0.29], "N264": [1.98, 0.23, 1.9], "N243": [-1.0, 1.76, -2.06], "N151": [1.7, 1.16, -2.09], "H152": [2.37, 0.5, -1.67], "N185": [2.94, -0.62, -0.54], "H158": [-2.54, -0.6, -1.69], "N278": [-1.77, -2.58, -0.33], "H186": [2.83, -1.37, -1.23], "N275": [1.99, 2.76, 0.3], "N287": [0.32, 2.42, 2.39], "Si210": [0.97, -0.11, 3.33]}, "PBEsol's initial-state changes of the near atoms' lines, with no hole, eV": {"N169 1s": -0.55, "Si208 2p": -0.42, "Si199 2p": -0.4, "Si231 2p": -0.77, "N266 1s": -0.68, "N280 1s": -0.63, "N264 1s": -0.32, "N243 1s": -0.41, "N151 1s": -0.21, "N185 1s": -0.27, "N278 1s": -0.13, "N275 1s": -0.26, "N287 1s": -0.46, "Si210 2p": -0.21}}], "agreement_of_the_functionals_on_the_changes": {"margin": 0.1, "all methods": {"on_each_atom's_sign": {"agree": 6, "disagree": 0, "too_close_to_tell": 1}, "on_each_pair's_order": {"agree": 21, "disagree": 0}}, "r²SCAN against HSE06": {"on_each_atom's_sign": {"agree": 6, "disagree": 0, "too_close_to_tell": 1}, "on_each_pair's_order": {"agree": 21, "disagree": 0}, "mean_difference": -0.0557, "mean_absolute_difference_as_percent_of_the_mean_size": 7.0, "mean_absolute_difference_in_changes_between_atoms_as_percent_of_their_mean_size": 6.2}, "PBEsol against HSE06": {"on_each_atom's_sign": {"agree": 6, "disagree": 0}, "on_each_pair's_order": {"agree": 15, "disagree": 0}, "mean_difference": -0.0633, "mean_absolute_difference_as_percent_of_the_mean_size": 10.8, "mean_absolute_difference_in_changes_between_atoms_as_percent_of_their_mean_size": 10.5}}, "median minutes for one hole on 32 CPUs, with each functional starting from the last one's orbitals": {"PBEsol": 5.4, "r²SCAN": 5.8, "HSE06": 46.5}, "run_times": ["single points of the ground state in VASP, in PBEsol, then r²SCAN, then HSE06, 4 runs (291 to 292 atoms): 3,867 to 12,595 s each on 32 vCPUs (AMD EPYC, Intel Xeon).", "single points with a core hole in VASP, in PBEsol, then r²SCAN, then HSE06, 18 runs (291 to 292 atoms): 1,924 to 11,145 s each on 32 vCPUs (AMD EPYC, Intel Xeon).", "single points with a core hole in VASP, in PBEsol, then r²SCAN (291 atoms): 2,571 s on 32 vCPUs (AMD EPYC)."]}